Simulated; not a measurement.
{"formula": "BaPd3Si", "space_group": "Imma", "property": "orbital make-up of the electronic states", "method": {"name": "r²SCAN, with Löwdin's projections of the states", "program": "our DFT code", "known_error": "In our tests on 61 crystals, our DFT code and VASP agreed within 0.05 eV on a centre and 1 point on a share nine times in ten, but another choice of orbitals often changes a share by 10 to 60% of itself, and typically moves a centre by 0.1 eV, or by 0.3 for an early metal's d and 0.7 for a metal's p."}, "notes": ["Our DFT code projects the states on free atoms' orbitals, made orthogonal by Löwdin's method, and our own script averages over energy, so counts and shares are approximate.", "A shell's centre is the mean energy of the middle 80% of its filled states, over all its element's atoms, and its marks are the means around their 10% and 90% points. Its count includes its share of the bonds, so a formally empty shell has one too.", "Energies are from the Fermi level, and states are counted down to −12 eV, or −17 for Ba 5p and Si 3p. A shell may have gaps between its marks, so its centre is a mean and needn't be a level. Weight in a distant band can pull a mark far out, and the centre too.", "Densities of states are of both spins, and are converged to about 5%, except beside narrow peaks and in dips. Those at the Fermi level are averaged over about 0.1 eV, so beside a steep edge they take in its tail.", "The rest of the states lies in shells that aren't named, such as most elements' outer s, or in no orbital, as between the atoms. Most metals' empty p shells aren't projected on, so their neighbours' counts and shares take in part of that weight.", "The empty d shell of Ba is projected on for the shares, and not for the counts.", "The d shell of Ba is wide enough to take in part of the neighbours' states, so its weight at the Fermi level can be too high.", "These states are calculated without spin–orbit coupling, which would split Ba 5p."], "structure": {"cell": {"a": 5.848, "b": 9.407, "c": 7.617}, "sites": [["Ba", "4e", 0, 0.25, 0.4371], ["Pd", "4e", 0, 0.25, 0.9081], ["Pd", "8g", 0.25, 0.5405, 0.25], ["Si", "4a", 0, 0, 0]], "relaxed_in": "r²SCAN", "starting_structure": "a calculated one from the Alexandria database"}, "values": {"filled_shells": {"Ba 5p": {"electrons_per_atom": 6.0, "centre_eV": -13.48, "lower_mark_eV": -13.7, "upper_mark_eV": -12.8}, "Pd 4d": {"electrons_per_atom": 9.4, "centre_eV": -3.02, "lower_mark_eV": -4.7, "upper_mark_eV": -1.7}, "Si 3p": {"electrons_per_atom": 3.0, "centre_eV": -3.25, "lower_mark_eV": -5.7, "upper_mark_eV": -0.5}}, "states_at_the_fermi_level_per_eV_per_atom": 0.42, "mean_states_per_eV_per_atom_in_ranges_from_the_fermi_level": {"−1.5 to 0 eV": 0.38, "−0.3 to 0 eV": 0.4, "0 to 0.3 eV": 0.43, "0 to 1.5 eV": 0.37}, "shares_at_the_fermi_level_percent": {"Si 3p": 35, "Pd 4d": 33, "Ba 5d": 12, "the rest": 20}, "states_at_the_fermi_level_per_eV_per_atom_of_its_element": {"Ba 5d": 0.25, "Pd 4d": 0.23, "Si 3p": 0.75}}, "ground_state": {"method": "r²SCAN", "program": "our DFT code", "energy_above_hull_meV_per_atom": 13, "magnetic_order": "none"}, "notes_on_the_results": {"notes": ["Within 1.5 eV of the Fermi level the density of states, per eV and atom and averaged over about 0.1 eV, is highest (0.95) at the lower end of that range. Within 1.5 eV of the Fermi level it is lowest (0.17) at −0.55 eV.", "The remaining notes are on the crystal's structure and ground state.", "The crystal lies 13 meV per atom above another structure of this formula, one built by analogy with a form of BaPd₃P, in space group I4_1md."]}, "run_times": {"this_property": ["Our DFT code, r²SCAN single point with density of states, 2 runs (10 atoms, 7×7×7 k-mesh, 13×13×13 k-mesh for the density of states): 37 to 41 s each on 16 vCPUs (AMD EPYC).", "Of these, the runs added for the analysis of the shells (methods run: r²SCAN) used 11 vCPU-minutes.", "Of these, the runs added for the analysis of the Fermi level (methods run: r²SCAN) used 9.9 vCPU-minutes.", "A calculation may also rest on runs that weren't added for it."]}}